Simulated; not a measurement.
{"formula": "Sc12In3Al", "space_group": "P4/mmm", "property": "electric field gradients and quadrupole couplings", "method": {"name": "r²SCAN", "program": "dft", "known_error": "In our tests on 74 crystals, none a known magnet or with a U, 83 quadrupole couplings lay typically 10% from the measured ones, but small ones can be far off, and in four salts with nearly degenerate d orbitals Fe's Mössbauer splittings were mostly 1.6 to 3 times too large."}, "notes": ["The gradients are for atoms at rest. Vzz is the tensor's principal value of largest size. A coupling is the size of eQVzz/h, for the isotope's tabulated quadrupole moment Q (Stone, IAEA, INDC(NDS)-0833, 2021). A site's number counts its element's sites in the structure's order.", "Spin–orbit coupling is left out, which can move the gradients at and beside In. In our tests it moved some heavy elements' by next to nothing, and Bi's in Bi₂Se₃ by over half.", "The gradients are those of the magnetic state, whose order, uneven filling of the orbitals or slight distortion can give a site a gradient or an asymmetry that the structure's symmetry forbids. Where it makes a site's atoms differ, the largest is given. An NQR line leaves out the hyperfine field of that order, which would split it.", "The remaining notes are on the crystal's structure and ground state.", "r²SCAN can give a metal moments that are too large, or that the real one lacks, and can choose the wrong order."], "values": {"sites": {"Sc1": {"Vzz_1e21_V_per_m2": -1.37, "asymmetry": 0.0, "isotope": "45Sc", "quadrupole_coupling_size_MHz": 7.28, "highest_NQR_line_MHz": 1.56}, "Sc2": {"Vzz_1e21_V_per_m2": -1.36, "asymmetry": 0.0, "isotope": "45Sc", "quadrupole_coupling_size_MHz": 7.21, "highest_NQR_line_MHz": 1.55}, "Sc3": {"Vzz_1e21_V_per_m2": -1.39, "asymmetry": 0.0, "isotope": "45Sc", "quadrupole_coupling_size_MHz": 7.37, "highest_NQR_line_MHz": 1.58}, "Sc4": {"Vzz_1e21_V_per_m2": -1.63, "asymmetry": 0.04, "isotope": "45Sc", "quadrupole_coupling_size_MHz": 8.65, "highest_NQR_line_MHz": 1.85}, "Sc5": {"Vzz_1e21_V_per_m2": -1.16, "asymmetry": 0.02, "isotope": "45Sc", "quadrupole_coupling_size_MHz": 6.15, "highest_NQR_line_MHz": 1.32}, "In1": {"Vzz_1e21_V_per_m2": 0.24, "asymmetry": 0.0, "isotope": "115In", "quadrupole_coupling_size_MHz": 4.55, "highest_NQR_line_MHz": 0.758}, "In2": {"Vzz_1e21_V_per_m2": 0.54, "asymmetry": 0.0, "isotope": "115In", "quadrupole_coupling_size_MHz": 10.0, "highest_NQR_line_MHz": 1.67}, "Al": {"Vzz_1e21_V_per_m2": -0.26, "asymmetry": 0.0, "Vzz_axis": "along c", "isotope": "27Al", "quadrupole_coupling_size_MHz": 0.93, "highest_NQR_line_MHz": 0.279}}}, "structure": {"cell": {"a": 4.505, "c": 18.014}, "sites": [["Sc", "1a", 0, 0, 0], ["Sc", "1b", 0, 0, 0.5], ["Sc", "2g", 0, 0, 0.2516], ["Sc", "4i", 0, 0.5, 0.126], ["Sc", "4i", 0, 0.5, 0.3785], ["In", "1c", 0.5, 0.5, 0], ["In", "2h", 0.5, 0.5, 0.2518], ["Al", "1d", 0.5, 0.5, 0.5]], "relaxed_in": "r²SCAN", "starting_structure": "a calculated one from the Alexandria database"}, "ground_state": {"method": "r²SCAN", "program": "dft", "energy_above_hull_meV_per_atom": 23, "magnetic_order": "ferromagnetic"}, "notes_on_the_results": {"notes": ["By Löwdin's projections, Al's p orbital along the axis of Vzz holds 0.99 electrons, and the two across it 0.98 each on average. These counts move charge from anions to cations, so they compare only between sites with like neighbours, and to about 0.03 electron. In our tests an imbalance of under 0.2 electron followed the gradient poorly.", "At Sc1, Sc2, Sc3, Sc4, Sc5, In1 and In2, a coarser mesh of k-points may change the gradient by up to a quarter, or by 0.04 × 10²¹ V/m² where it is small."]}, "run_times": {"this_property": ["r²SCAN single point with electric field gradients, 2 runs (16 atoms, spin-polarised): 42 s (256 k-points) and 49 s (512 k-points) on 16 vCPUs (AMD EPYC).", "r²SCAN single point (16 atoms, 576 k-points, spin-polarised): 77 s on 16 vCPUs (AMD EPYC).", "Together these used 45 vCPU-minutes."]}}